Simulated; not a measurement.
{"formula": "Ba3Ga2TiO8", "space_group": "P-3m1", "property": "electric field gradients and quadrupole couplings", "method": {"name": "r²SCAN", "program": "dft", "known_error": "In our tests on 74 crystals, 83 quadrupole couplings of various elements lay typically 10% from the measured ones, and within 25% four times in five, though small ones can be far off."}, "notes": ["The gradients are for atoms at rest. Vzz is the tensor's principal value of largest size. A coupling is the size of eQVzz/h, for the isotope's tabulated quadrupole moment Q (Stone, IAEA, INDC(NDS)-0833, 2021). A site's number counts its element's sites in the structure's order.", "The remaining notes are on the crystal's structure and ground state.", "In a wide-gap oxide of Ti, V, Nb, Ta, Mo or W, the gap in r²SCAN is typically 0 to 15% below the measured edge of absorption, by our tests."], "structure": {"cell": {"a": 5.697, "c": 7.387}, "sites": [["Ba", "1a", 0, 0, 0], ["Ba", "2d", "1/3", "2/3", 0.3363], ["Ga", "2d", "1/3", "2/3", 0.7691], ["Ti", "1b", 0, 0, 0.5], ["O", "2d", "1/3", "2/3", 0.0077], ["O", "6i", 0.1614, 0.8386, 0.6594]], "relaxed_in": "r²SCAN", "starting_structure": "a calculated one from the Alexandria database"}, "values": {"sites": {"Ba1": {"Vzz_1e21_V_per_m2": -8.33, "asymmetry": 0.0, "isotope": "137Ba", "quadrupole_coupling_size_MHz": 47.5, "highest_NQR_line_MHz": 23.8}, "Ba2": {"Vzz_1e21_V_per_m2": -4.47, "asymmetry": 0.0, "isotope": "137Ba", "quadrupole_coupling_size_MHz": 25.5, "highest_NQR_line_MHz": 12.7}, "Ga": {"Vzz_1e21_V_per_m2": -10.2, "asymmetry": 0.0, "Vzz_axis": "along c (towards a neighbouring O)", "isotope": "69Ga", "quadrupole_coupling_size_MHz": 42.0, "highest_NQR_line_MHz": 21.0}, "Ti": {"Vzz_1e21_V_per_m2": -0.62, "asymmetry": 0.0, "isotope": "49Ti", "quadrupole_coupling_size_MHz": 3.7, "highest_NQR_line_MHz": 0.792}, "O1": {"Vzz_1e21_V_per_m2": 6.08, "asymmetry": 0.0, "isotope": "17O", "quadrupole_coupling_size_MHz": 3.76, "highest_NQR_line_MHz": 1.13}, "O2": {"Vzz_1e21_V_per_m2": 6.25, "asymmetry": 0.04, "isotope": "17O", "quadrupole_coupling_size_MHz": 3.87, "highest_NQR_line_MHz": 1.16}}}, "ground_state": {"method": "r²SCAN", "program": "dft", "energy_above_hull_meV_per_atom": 67, "magnetic_order": "none"}, "notes_on_the_results": {"notes": ["By Löwdin's projections, Ga's p orbital along the axis of Vzz holds 0.48 electrons, and the two across it 0.45 each on average. These counts move charge from anions to cations, so they compare only between sites with like neighbours, and to about 0.03 electron. In our tests an imbalance of under 0.2 electron followed the gradient poorly."]}, "run_times": {"this_property": ["r²SCAN single point with electric field gradients (14 atoms, 240 k-points): 11 s on 4 vCPUs (AMD EPYC).", "r²SCAN single point (14 atoms, 240 k-points): 15 s on 4 vCPUs (AMD EPYC).", "Together these used 1.7 vCPU-minutes."]}}